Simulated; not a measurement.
{"formula": "BaLaMgRuO6", "space_group": "I-4", "property": "dielectric response", "method": {"name": "r²SCAN finite displacements for the vibrations and the Born charges, by forces and Berry phases, and HSE06 perturbation theory for the electronic permittivity, at 0 K, in its magnetic order and averaged over that order's domains", "program": "dft", "known_error": "In our tests of this method on magnetic insulators in which HSE06 gave a value, most of them with a U, the electronic permittivity was typically 5% from the measured one (12 crystals, whose mean errors reached 10%), and the static one typically 7% (15, many measured at room temperature, whose mean errors reached 21%), but no tested crystal had a moment on a 4d or 5d metal."}, "notes": ["Perturbation theory here doesn't take r²SCAN with spin, so the electronic permittivity is HSE06's, on the same structure.", "The indices and the reflectance, at normal incidence, hold well below the gap and above the vibrations, and the polarisability is by Clausius and Mossotti's relation. A single permittivity is a mean over directions, and the single index and the reflectance follow from the mean electronic permittivity. The principal indices are listed lowest first, and the birefringence is their spread.", "Tensors have x along a and y in the plane of a and b, and a Born tensor is that of the atom at its site's listed position, with a row for each direction of the field. An element's sites are numbered in the structure's order.", "The listed frequencies are harmonic, at Γ and transverse, with each degenerate set given once, and a negative one is imaginary. Stability away from Γ wasn't calculated.", "The remaining notes are on the crystal's structure and ground state.", "r²SCAN can choose the wrong magnetic order, or give one to a crystal that really has none."], "caution": "Some of these results are doubtful; see the notes after them.", "structure": {"cell": {"a": 5.605, "c": 8.063}, "sites": [["Ba", "2a", 0, 0, 0], ["La", "2b", 0, 0, 0.5], ["Mg", "2c", 0, 0.5, 0.25], ["Ru", "2d", 0, 0.5, 0.75], ["O", "4f", 0, 0.5, 0.5074], ["O", "8g", 0.2007, 0.215, 0.7346]], "relaxed_in": "r²SCAN", "starting_structure": "a calculated one from the Materials Project"}, "values": {"static_permittivity": null, "electronic_permittivity": 5.01, "ionic_permittivity": null, "refractive_index": 2.24, "principal_refractive_indices": [2.231, 2.231, 2.253], "birefringence": 0.022, "reflectance_below_the_gap": 0.146, "electronic_polarisability_Å3_per_formula_unit": 17.3, "static_permittivity_tensor": null, "electronic_permittivity_tensor": [[4.98, 0, 0], [0, 4.98, 0], [0, 0, 5.08]], "born_charges_e": [{"site": "Ba", "mean": 2.73, "tensor": [[2.67, -0.04, 0], [0.04, 2.67, 0], [0, 0, 2.85]]}, {"site": "La", "mean": 4.39, "tensor": [[4.23, -0.37, 0], [0.37, 4.23, 0], [0, 0, 4.7]]}, {"site": "Mg", "mean": 2.97, "tensor": [[2.92, 0.27, 0], [-0.27, 2.92, 0], [0, 0, 3.05]]}, {"site": "Ru", "mean": 5.1, "tensor": [[5.15, 0.32, 0], [-0.32, 5.15, 0], [0, 0, 4.98]]}, {"site": "O1", "mean": -2.49, "tensor": [[-1.88, -0.11, 0], [0.04, -2.11, 0], [0, 0, -3.46]]}, {"site": "O2", "mean": -2.55, "tensor": [[-2.25, 0.68, 0.02], [0.69, -3.24, -0.42], [-0.01, -0.37, -2.17]]}], "infrared_active_frequencies_cm-1": [-42, 127, 128, 155, 166, 295, 327, 327, 365, 366, 400, 402, 539, 574, 585], "permittivity_that_each_adds": null, "other_optical_frequencies_cm-1": [225, 329, 539, 728], "highest_polar_longitudinal_frequency_cm-1": 706}, "ground_state": {"method": "r²SCAN", "program": "dft", "energy_above_hull_meV_per_atom": 14, "magnetic_order": "antiferromagnetic"}, "notes_on_the_results": {"notes": ["The static permittivity is too unsure to count as a result. A vibration at Γ is imaginary, at 42i cm⁻¹, so in r²SCAN the crystal would distort, unless zero-point motion or heat holds it. The ions' response holds only at a minimum. From the electrons and the real vibrations alone, the static permittivity would be 20.2 in the plane of a and b and 22.8 along c, with a mean of 21.0. That leaves out a polar vibration that came out imaginary or at zero, so a real crystal's value may be far higher for a field along that vibration's dipole.", "The lowest optical vibration's kinetic energy is 75% O and 21% La, and the highest one's 100% O.", "By site, the lowest vibration's kinetic energy is 51% O1, 24% O2 and 21% La.", "Where the gap without exact exchange is narrow or closed, as it is here, HSE06's electronic permittivity can be far off.", "For comparison, the crystal was relaxed again and calculated wholly in PBEsol, with a U of 3.5 eV on Ru. Its volume there is 1.7% smaller. Its gap on the k-mesh is then 1.26 eV. That gives a mean electronic permittivity of 6.22 and no firm static one, with the lowest vibration at 54i cm⁻¹. That relaxation, and any run in PBEsol with phonons or Berry phases, count in this record's times, but not in its values.", "The remaining notes are on the crystal's structure and ground state.", "Without a U, the gap in r²SCAN of a compound with moments on an open d shell can be several times too narrow.", "The ground state leaves out spin–orbit coupling, which is strong on Ru, and can change or remove the moments, and with them the order and any gap."]}, "run_times": {"this_property": ["r²SCAN finite-difference Γ-point phonons with their ground state (20 atoms, 96 k-points, spin-polarised): 7.2 min on 16 vCPUs (AMD EPYC).", "r²SCAN single point with Berry-phase polarisation, 31 runs (20 atoms, 245 k-points, spin-polarised): 24 to 82 s each on 16 vCPUs (AMD EPYC), summing to 31 min.", "HSE06 single point (20 atoms, 32 k-points, spin-polarised): 55 s on 16 vCPUs (AMD EPYC).", "HSE06 DFPT permittivity and Born charges with their ground state (20 atoms, 32 k-points, further k-points of its own for the field's response, spin-polarised): 5.0 min on 32 vCPUs (AMD EPYC).", "PBEsol+U single point (20 atoms, 32 k-points, spin-polarised): 3 s on one H100 GPU.", "PBEsol+U single point (20 atoms, 150 k-points, spin-polarised): 69 s on 4 vCPUs (Intel Xeon 6975P-C).", "PBEsol+U relaxation (20 atoms, 32 k-points, spin-polarised, 6 steps): 67 s on 4 vCPUs (Intel Xeon Platinum 8259CL).", "PBEsol+U single point with band energies, 2 runs (20 atoms, 150 k-points, spin-polarised): 38 s (bands at 15 k-points) and 96 s (bands at 89 k-points) on 4 vCPUs (AMD EPYC 9R45).", "PBEsol+U single point with band energies (20 atoms, 150 k-points, bands at 34 k-points, spin-polarised): 16 s on 16 vCPUs (AMD EPYC).", "PBEsol+U DFPT Γ-point phonons, permittivity and Born charges with their ground state (20 atoms, 96 k-points, further k-points of its own for the field's response, spin-polarised): 3.5 min on 16 vCPUs (AMD EPYC).", "Together these used 14 vCPU-hours and 3 s of an H100."]}}